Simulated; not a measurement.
{"formula": "Hf2Ni2GaSb", "space_group": "I-42d", "property": "Seebeck coefficient against doping and temperature", "of": {"carriers": "electrons"}, "method": {"name": "Boltzmann equation at a constant relaxation time, on HSE06's bands with spin–orbit coupling, as our own script fitted them to its levels and r²SCAN's", "program": "The DFT code and BoltzTraP2 26.3.1", "known_error": "In our tests on 16 doped crystals with gaps under 1 eV in r²SCAN, it missed 66 measured coefficients by 20 μV/K in the median, and nine in ten by under 70."}, "notes": ["BoltzTraP2 interpolated the bands from 230 k-points that symmetry leaves distinct, and misses further points near the edges by about 1 meV.", "The undoped values hang on the gap, and the coefficient above all on the assumption that electrons and holes have the same relaxation time. At 300 K they hold only for a perfect crystal, since a real one's defects can outnumber so few carriers.", "Each mass is that of one parabolic band with as many electrons and the same conductivity or Seebeck coefficient. Those are of the electrons alone, and count the undoped crystal's own among them.", "The values without an axis are for grains of all orientations side by side.", "While one sign of carrier conducts, the coefficient depends on how the relaxation time changes with energy, and not on its length. The second set of values has scattering in proportion to the density of states, which in doped crystals missed measurements by more, nearly always falling short, and sometimes had the wrong sign.", "The highest power factor is sought among the dopings of 10¹⁷ to 10²¹ per cm³ that give the coefficient the carriers' own sign, and leave the Fermi level within 0.5 eV of the gap.", "Doping only moves the Fermi level in the static crystal's bands, which is crude at 10²¹ per cm³. Phonon drag and polarons are left out, and whether the crystal can be so doped or so heated isn't calculated.", "The remaining notes are on the crystal's structure and ground state.", "In an intermetallic compound, boride, carbide or silicide of a transition metal, the gap in r²SCAN can be too wide as well as too narrow."], "structure": {"cell": {"a": 5.967, "c": 11.905}, "sites": [["Hf", "8c", 0, 0, 0.2423], ["Ni", "8d", 0.2506, 0.25, 0.125], ["Ga", "4a", 0, 0, 0], ["Sb", "4b", 0, 0, 0.5]], "relaxed_in": "r²SCAN", "starting_structure": "a calculated one from the Open Quantum Materials Database"}, "values": {"net_doping_per_cm3": [1e+18, 1e+19, 1e+20, 1e+21], "seebeck_coefficient_microvolt_per_K": {"300 K": [-480, -292, -144, -36], "600 K": [-431, -404, -221, -73], "900 K": [-158, -304, -268, -106]}, "seebeck_coefficient_with_scattering_by_density_of_states_microvolt_per_K": {"300 K": [-371, -183, -73, -20], "600 K": [-418, -309, -147, -43], "900 K": [-252, -301, -201, -66]}, "seebeck_coefficient_by_axis_microvolt_per_K": {"a": {"300 K": [-463, -276, -133, -37], "600 K": [-433, -394, -214, -74], "900 K": [-161, -302, -265, -106]}, "c": {"300 K": [-566, -371, -175, -33], "600 K": [-426, -436, -240, -70], "900 K": [-150, -307, -278, -104]}}, "conductivity_over_relaxation_time_1e18_per_ohm_m_s": {"300 K": [0.064, 0.63, 6.0, 51], "600 K": [0.086, 0.59, 5.7, 50], "900 K": [0.63, 0.88, 5.5, 49]}, "conductivity_over_relaxation_time_by_axis_1e18_per_ohm_m_s": {"a": {"300 K": [0.08, 0.78, 6.7, 53], "600 K": [0.095, 0.66, 6.2, 52], "900 K": [0.67, 0.94, 5.8, 51]}, "c": {"300 K": [0.03, 0.32, 4.6, 46], "600 K": [0.067, 0.45, 4.8, 46], "900 K": [0.55, 0.75, 4.8, 44]}}, "undoped_seebeck_coefficient_microvolt_per_K": {"300 K": -311, "600 K": -170, "900 K": -133}, "undoped_seebeck_coefficient_with_scattering_by_density_of_states_microvolt_per_K": {"300 K": -526, "600 K": -312, "900 K": -241}, "undoped_seebeck_coefficient_by_axis_microvolt_per_K": {"a": {"300 K": -413, "600 K": -191, "900 K": -137}, "c": {"300 K": 60, "600 K": -116, "900 K": -124}}, "undoped_conductivity_over_relaxation_time_1e18_per_ohm_m_s": {"300 K": 0.0001, "600 K": 0.056, "900 K": 0.62}, "undoped_conductivity_over_relaxation_time_by_axis_1e18_per_ohm_m_s": {"a": {"300 K": 0.00012, "600 K": 0.061, "900 K": 0.66}, "c": {"300 K": 6.8e-05, "600 K": 0.047, "900 K": 0.54}}, "undoped_carriers_of_each_sign_per_cm3": {"300 K": 1100000000000000.0, "600 K": 6.2e+17, "900 K": 7.4e+18}, "fermi_level_above_the_conduction_band_bottom_eV": {"300 K": [-0.07, 0.0, 0.08, 0.3], "600 K": [-0.2, -0.09, 0.05, 0.29], "900 K": [-0.22, -0.17, -0.01, 0.27]}, "conductivity_mass_in_electron_masses": {"300 K": [0.44, 0.45, 0.47, 0.56], "600 K": [0.48, 0.48, 0.49, 0.57], "900 K": [0.51, 0.51, 0.52, 0.58]}, "seebeck_mass_in_electron_masses": {"300 K": [0.9, 0.95, 1.2, 1.2], "600 K": [1.2, 1.2, 1.2, 1.3], "900 K": [1.2, 1.2, 1.3, 1.3]}, "highest_power_factor_over_relaxation_time_1e10_W_per_m_K2_s": {"300 K": 13, "600 K": 33, "900 K": 57}, "doping_at_that_power_factor_per_cm3": {"300 K": 2e+20, "600 K": 3e+20, "900 K": 5e+20}, "seebeck_coefficient_at_that_power_factor_microvolt_per_K": {"300 K": -115, "600 K": -144, "900 K": -146}, "gap_of_these_bands_eV": 0.5}, "ground_state": {"method": "r²SCAN", "program": "dft", "energy_above_hull_meV_per_atom": 0, "magnetic_order": "none"}, "notes_on_the_results": {"notes": ["The bands are r²SCAN's, corrected by a fit to HSE06's own levels at 35 k-points. Near the edges the fit misses a point that is left out of it by about 3 meV, on average.", "The bands have a gap of 0.50 eV, against a gap of 0.51 eV in r²SCAN with spin–orbit coupling. HSE06 was made self-consistent on a thin k-mesh, which can widen a narrow gap by about 0.05 eV.", "Within 0.3 eV of their bottom, the conduction bands have minima at Γ (one valley) and at the zone-boundary point k = (0, 0, 1) (one valley, shared by 2 bands, 0.06 eV higher). Here k is in the reciprocal axes of the conventional cell. Valleys with a barrier of under 15 meV between them count as one.", "The undoped crystal's own electrons and holes change the coefficient by 10 μV/K or more up to 10¹⁸ per cm³ at 600 K and up to 10¹⁹ at 900 K, and the second set's often at heavier doping and lower temperature too. Those values hang on the gap, and on giving electrons and holes the same relaxation time."]}, "run_times": {"this_property": ["r²SCAN+SOC single point with band energies, 7 runs (12 atoms, 5×5×5 k-mesh): from 25 s (bands at 5 k-points) to 76 s (bands at 27 k-points) on 16 vCPUs (Intel Xeon), summing to 5.8 min.", "Gaussian-process model of a hybrid's correction to the bands, 3 runs: 2 to 3 s each on 4 vCPUs, summing to 7 s.", "HSE06+SOC single point with band energies, 4 runs (12 atoms, 16 k-points, light settings): from 2.1 min (bands at 6 k-points) to 6.4 min (bands at 9 k-points) on 32 vCPUs (Intel Xeon), summing to 16 min.", "BoltzTraP2, band interpolation and Boltzmann transport (12 atoms, 20 bands, 230 irreducible k-points): 5 s on 4 vCPUs (Intel Xeon).", "BoltzTraP2, band interpolation and search for valleys (12 atoms, 20 bands, 230 irreducible k-points): 3 s on 4 vCPUs (Intel Xeon).", "Together these used 10 vCPU-hours."]}}